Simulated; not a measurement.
{"formula": "C8H11N3O4", "space_group": "P2_1", "property": "spin–orbit splittings at the band edges", "method": {"name": "r²SCAN with spin–orbit coupling", "program": "dft", "known_error": "In our tests on 11 semiconductors with no atom heavier than tellurium, r²SCAN's split-off energies were typically 5% under the measured ones (in Carrier and Wei, arXiv:cond-mat/0403409), while its gaps are usually too narrow, and its spin splittings have had only one test against measurement (Sakano et al., arXiv:1205.3005)."}, "notes": ["The bands, and so the gap, were made self-consistent with spin–orbit coupling, with no atom moved.", "Coordinates of k are in the reciprocal axes of the conventional cell.", "The remaining notes are on the crystal's structure and ground state.", "In a crystal of molecules, the gap in r²SCAN+rVV10 was typically 35 to 45% narrower than by G₀W₀ in our tests."], "values": {"r²SCAN_gap_without_the_coupling_eV": 3.15, "r²SCAN_gap_with_the_coupling_eV": 3.15, "valence_top_at": "Γ", "conduction_bottom_at": "near k = (0, 0.46, 0)", "valence_spin_splitting_meV": 0, "valence_spin_splitting_coefficient_α_eV_Å": "under 0.05", "conduction_spin_splitting_meV": 0}, "structure": {"cell": {"a": 8.323, "b": 5.181, "c": 10.427, "beta": 102.2}, "sites": [["C", "2a", 0.1182, 0, 0.1978], ["C", "2a", 0.1443, 0.0314, 0.6394], ["C", "2a", 0.216, 0.8011, 0.1423], ["C", "2a", 0.2205, 0.1957, 0.8539], ["C", "2a", 0.2391, 0.2139, 0.5954], ["C", "2a", 0.3057, 0.5961, 0.2347], ["C", "2a", 0.322, 0.3798, 0.8176], ["C", "2a", 0.3321, 0.392, 0.6824], ["H", "2a", 0.0643, 0.8874, 0.7996], ["H", "2a", 0.0717, 0.8891, 0.5765], ["H", "2a", 0.1334, 0.7062, 0.06], ["H", "2a", 0.1823, 0.8097, 0.3538], ["H", "2a", 0.2014, 0.1833, 0.9533], ["H", "2a", 0.2437, 0.2214, 0.4926], ["H", "2a", 0.308, 0.9026, 0.0999], ["H", "2a", 0.3965, 0.5317, 1.0019], ["H", "2a", 0.4183, 0.5796, 0.5412], ["H", "2a", 0.4511, 0.7113, 0.8796], ["H", "2a", 0.493, 0.7049, 0.698], ["O", "2a", 0.048, 0.1763, 0.1288], ["O", "2a", 0.1109, 0.9765, 0.321], ["O", "2a", 0.2852, 0.5908, 0.3521], ["O", "2a", 0.3949, 0.4443, 0.188], ["N", "2a", 0.1372, 0.0245, 0.7666], ["N", "2a", 0.4168, 0.5377, 0.909], ["N", "2a", 0.429, 0.5646, 0.6396]], "relaxed_in": "r²SCAN+rVV10", "starting_structure": "a measured one from the Crystallography Open Database"}, "ground_state": {"method": "r²SCAN+rVV10", "program": "dft", "energy_above_hull_meV_per_atom": 138, "magnetic_order": "none"}, "notes_on_the_results": {"notes": ["Without the coupling, neither edge is a threefold level that lies clear of the other bands, so no split-off energy is given.", "Spins at the valence edge: the band's two branches lie within 1 meV of each other. Near Γ they have no splitting that is linear in k, or one with a coefficient under 0.05 eV Å.", "Spins at the conduction edge: the band's two branches lie within 1 meV of each other. The edge lies 0.051 Å⁻¹ from the zone-boundary point k = (0, 0.5, 0), where time reversal makes them meet, and 3.8 meV lower than the band there. That is more than the splitting, so the edge has been moved by something else, and no linear coefficient describes it.", "The remaining notes are on the crystal's structure and ground state.", "Its volume ends 6% smaller than in the measured structure from which it began. The calculation leaves out thermal and zero-point expansion."]}, "run_times": {"this_property": ["r²SCAN single point, 2 runs (52 atoms): 8 s (24 k-points) and 18 s (96 k-points) on 16 vCPUs (AMD EPYC).", "r²SCAN single point with band energies, 6 runs (52 atoms, 24 k-points): from 10 s (bands at 10 k-points) to 25 s (bands at 72 k-points) on 16 vCPUs (AMD EPYC), summing to 89 s.", "r²SCAN+SOC single point with band energies (52 atoms, 24 k-points, with a search for the band edges over many further k-points): 92 s on 16 vCPUs (AMD EPYC).", "Together these used 55 vCPU-minutes."]}}